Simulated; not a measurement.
{"formula": "Zr2IrPdCu2Al2", "space_group": "P-4m2", "property": "electric field gradients and quadrupole couplings", "method": {"name": "r²SCAN", "program": "our DFT code", "known_error": "These runs use's own PAW data, which differ from the ground state's."}, "notes": ["The gradients are for atoms at rest. Vzz is the tensor's principal value of largest size. A coupling is the size of eQVzz/h, for the isotope's tabulated quadrupole moment Q (Stone, IAEA, INDC(NDS)-0833, 2021). A site's number counts its element's sites in the structure's order.", "Spin–orbit coupling is left out, which can move the gradients at and beside Ir. In our tests it moved some heavy elements' by next to nothing, and Bi's in Bi₂Se₃ by over half."], "caution": "Some of these results are doubtful; see the notes after them.", "structure": {"cell": {"a": 4.459, "c": 6.31}, "sites": [["Zr", "2g", 0, 0.5, 0.2479], ["Ir", "1a", 0, 0, 0], ["Pd", "1c", 0.5, 0.5, 0.5], ["Cu", "1b", 0.5, 0.5, 0], ["Cu", "1d", 0, 0, 0.5], ["Al", "2g", 0, 0.5, 0.7543]], "relaxed_in": "r²SCAN", "starting_structure": "a calculated one from the Open Quantum Materials Database"}, "values": {"sites": {"Zr": {"Vzz_1e21_V_per_m2": 2.44, "asymmetry": 0.92, "isotope": "91Zr", "quadrupole_coupling_size_MHz": 10.4, "highest_NQR_line_MHz": 2.78}, "Ir": {"Vzz_1e21_V_per_m2": 3.16, "asymmetry": 0.0, "Vzz_axis": "along c", "isotope": "191Ir", "quadrupole_coupling_size_MHz": 62.4, "highest_NQR_line_MHz": 31.2}, "Pd": {"Vzz_1e21_V_per_m2": -1.15, "asymmetry": 0.0, "isotope": "105Pd", "quadrupole_coupling_size_MHz": 18.4, "highest_NQR_line_MHz": 5.51}, "Cu1": {"Vzz_1e21_V_per_m2": 0.53, "asymmetry": 0.0, "isotope": "63Cu", "quadrupole_coupling_size_MHz": 2.82, "highest_NQR_line_MHz": 1.41}, "Cu2": {"Vzz_1e21_V_per_m2": -0.25, "asymmetry": 0.0, "isotope": "63Cu", "quadrupole_coupling_size_MHz": 1.32, "highest_NQR_line_MHz": 0.659}, "Al": {"Vzz_1e21_V_per_m2": 0.28, "asymmetry": 0.68, "isotope": "27Al", "quadrupole_coupling_size_MHz": 0.977, "highest_NQR_line_MHz": 0.272}}}, "ground_state": {"method": "r²SCAN", "program": "our DFT code", "energy_above_hull_meV_per_atom": 76, "magnetic_order": "none"}, "notes_on_the_results": {"notes": ["By Löwdin's projections in our DFT code, Ir's d orbitals hold 8.06 electrons, and dxy + dx²−y² − (dxz + dyz)/2 − dz² is −0.03, with z along the axis of Vzz. These counts move charge from anions to cations, so they compare only between sites with like neighbours, and to about 0.03 electron. A positive imbalance makes Vzz more positive, but uneven p orbitals, which aren't counted, often outweigh it.", "The gradient at Pd is what is left of large parts that cancel. In our repeats of gradients over 0.3 × 10²¹ V/m² that passed our other checks, our DFT code's and VASP's sizes differed by over a quarter at 3 of 36 sites of Pd.", "The gradient at Ir is less sure than the known error says.", "At Zr, Pd, Cu1, Cu2 and Al, a coarser mesh of k-points may change the gradient by up to a quarter, or by 0.04 × 10²¹ V/m² where it is small.", "Where the asymmetry is near 1, Vzz's sign and axis say little."]}, "run_times": {"this_property": ["Our DFT code, r²SCAN single point with electric field gradients (8 atoms, 2,916 k-points): 2.0 min on 4 vCPUs (Intel Xeon).", "Our DFT code, r²SCAN single point with electric field gradients on a coarser k-mesh as a check (8 atoms, 1,372 k-points): 41 s on 4 vCPUs (Intel Xeon).", "Our DFT code, r²SCAN single point (8 atoms, 720 k-points): 39 s on 4 vCPUs (AMD EPYC).", "Together these used 13 vCPU-minutes."]}}